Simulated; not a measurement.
{"title": "HCl splitting its H–Cl bond, from starts over TiCl₂ and O, on chlorinated rutile TiO₂(110), with 2.6 terminal Cl and 2.6 bridging Cl per nm², at site 2", "sort": "a cation's further halogenation", "process": "chemical etching, by neutral molecules or atoms in a vacuum, with no ions, light or solvent", "equation": "*TiCl₂ + HCl(g) → *TiCl₂–Cl + H (on 1 O), where Cl130 is shared with Ti103", "notation": "A star marks an atom that is bound to the rest of the solid, a dot a dangling bond, and (g) one molecule or atom in the gas. A cation is written with every halogen that touches it, shared ones included, and without its other anions, so that isn't its valence.", "surface": "chlorinated rutile TiO₂(110), with 2.6 terminal Cl and 2.6 bridging Cl per nm².", "molecules": ["HCl, hydrogen chloride"], "series": [{"series": "A molecule parts over two of the surface's atoms (the proton's relay: none; the surface: chlorinated rutile TiO₂(110), with 2.6 terminal Cl and 2.6 bridging Cl per nm²; the site: 2; the cation's halogens: Cl₂; the atoms to which its halves are drawn: Ti and O)", "what_changes": "the etchant", "here": "HCl"}, {"series": "A molecule parts over two of the surface's atoms (the etchant: HCl; the proton's relay: none; the cation's halogens: Cl₂; the atoms to which its halves are drawn: a cation and O)", "what_changes": "the surface and its site", "here": "chlorinated rutile TiO₂(110), with 2.6 terminal Cl and 2.6 bridging Cl per nm²; site 2, Ti and O"}], "method": {"slab": "The slab was cut from the bulk crystal, with 3 trilayers, of which the lowest is held. Some of the top layer's O were each exchanged for two Cl, at places that were sought with the learned potential PET-MAD and ranked in r²SCAN+rVV10. Its back has split water, which stands in for the crystal below. For this record DFT relaxed all but the 54 held atoms of the slab's 129 (Ti₃₆H₁₂O₇₅Cl₆), in a periodic cell of 10.97 by 10.97 Å at 72° (1.15 nm²) that is 30 Å high.", "dft": "Plane-wave PAW DFT, with a cutoff of 540 eV (around which the plane waves fade out), a 2×2 mesh of k-points shifted from Γ by 0.5 and 0.5 of a step, Gaussian smearing of 0.01 eV and a dipole correction. Each gas is one molecule in a box, at the same cutoff. Structures were converged on r²SCAN+rVV10's own forces, to 0.03 eV/Å unless a doubt says otherwise, by our optimiser, in which a learned potential only chooses the next point. Each energy is then a single point with a search for lower electronic states, magnetic ones included. The values in HSE06-D3(BJ), rev-vdW-DF2, RPBE and ωB97M-V are such single points on r²SCAN+rVV10's structures, and not those methods' own minima or saddles. RPBE has no dispersion term, so can put a state that dispersion binds, as it does a large adsorbed molecule, far too high.", "search": "Paths were searched with the potential PET-MAD (PET-MAD-S 1.6, learned from r²SCAN without spin), with D3(BJ) added. From 4 choices of reacting atoms it relaxed 116 poses with the bonds half made, tried to climb from 15 of them to saddles, and drove the bonds from 26 other starts, and found 3 paths, repeats included. 4 of the lowest paths were then tried in DFT. The record gives one that runs downhill from the gas if there is one, and otherwise the lowest, preferring those without side reactions. Each saddle has a negative curvature in DFT, and was followed down on both sides. A lower path, or another reaction altogether, may exist. Any barrier between the gas and the path's start wasn't searched for in DFT. Beside those counts, a second search from 30 new starts, with another learned potential, offered DFT two further paths. The path that is given came from it.", "zero_point_terms": "They are harmonic, from the vibrations of 11 atoms at and around the reacting bonds, with all the others held.", "warnings": "The optimiser's points go through the program's interface for dynamics, which can warn of a trajectory's energy whenever the search jumps to an unrelated structure. A real change of electronic state at a given structure shows against its single point, and is then listed as a doubt."}, "known_errors": ["This sort of step hasn't been checked against measurements. Where 17 saddles from the same search were set against experiments, mostly for small molecules on silicon and metals, r²SCAN+rVV10's energy from the gas was off by 0.38 eV on average (70% of their mean size), and too low in 16.", "In a random 44 steps with a whole barrier, a harder search from another seed moved that by a mean 0.04 eV (3%), and lowered no highest saddle by over 0.05 eV, but in two it found only a barrier 0.3 or 0.5 eV (5 or 48%) higher. Of eight with a partial or stray path, it lowered one by 1.05 eV (75% of those barriers' mean). Of 11 with no barrier, it gave a saddle in one. ", "Energies are electronic ones, extrapolated to no smearing, with no zero-point, thermal or entropy terms and no spin–orbit coupling. They hold for this slab and coverage, and the slab's size wasn't varied for this case."], "doubts": ["Some of these results are doubtful; see the notes after them."], "reacting_bonds": {"mechanism_searched": "The molecule's Cl goes to Ti. Its H is drawn towards O, but may end elsewhere.", "site_and_mechanism": "over two bonded atoms", "bonds_to_form": ["Ti107–Cl130"], "bonds_to_break": ["Cl130–H131"], "pairs_that_the_search_drew_together": ["O119–H131"], "bonds_free_to_break_or_stay": ["Ti107–O119"]}, "outcome": "One saddle was found on the path. The reacting atom loses a halogen on the way, so the path doesn't end in the named product.", "values": [{"quantity": "barrier, for a later part of the step, on a path to another product", "definition": "The energy of the saddle less that of the adsorbed complex. The path itself starts 1.10 eV above the latter, and no barrier between those two was calculated.", "eV": {"r²SCAN+rVV10": 1.31, "HSE06-D3(BJ)": 1.36, "rev-vdW-DF2": 1.2, "RPBE": 1.23, "ωB97M-V": 1.35}, "agreement": "The slab's 4 methods with dispersion span 0.16 eV, or 12% of r²SCAN+rVV10's value.", "zero_point_term_to_add_eV": {"r²SCAN+rVV10": 0.0}}, {"quantity": "saddle's energy from the gas, for a later part of the step, on a path to another product", "definition": "The energy of the saddle less that of the reactants apart. It's negative where the saddle lies below the gas's level.", "eV": {"r²SCAN+rVV10": 0.62, "HSE06-D3(BJ)": 0.67, "rev-vdW-DF2": 0.65, "RPBE": 1.4, "ωB97M-V": 0.78}, "agreement": "The slab's 4 methods with dispersion agree on the sign, and span 0.16 eV, or 26% of r²SCAN+rVV10's value. RPBE, without dispersion, has the same sign as r²SCAN+rVV10.", "zero_point_term_to_add_eV": {"r²SCAN+rVV10": 0.04}}, {"quantity": "reverse barrier, for a part of the step, with further reactions", "definition": "The energy of the saddle less that of the path's end. It isn't that of the equation as written, since other bonds have changed too (in the path's end, Ti107–Cl122 parted).", "eV": {"r²SCAN+rVV10": 0.89, "HSE06-D3(BJ)": 1.01, "rev-vdW-DF2": 0.75, "RPBE": 0.64, "ωB97M-V": 1.0}, "agreement": "The slab's 4 methods with dispersion span 0.26 eV, or 29% of r²SCAN+rVV10's value.", "zero_point_term_to_add_eV": {"r²SCAN+rVV10": -0.14}}, {"quantity": "largest rise, on a path to another product", "definition": "Each method's own largest rise from one state to a later one, between the reactants and the products, among the states that it calculated. In r²SCAN+rVV10 it's from the adsorbed complex to the saddle.", "eV": {"r²SCAN+rVV10": 1.31, "HSE06-D3(BJ)": 1.36, "rev-vdW-DF2": 1.2, "RPBE": 1.4, "ωB97M-V": 1.35}, "agreement": "The slab's 4 methods with dispersion span 0.16 eV, or 12% of r²SCAN+rVV10's value.", "zero_point_term_to_add_eV": {"r²SCAN+rVV10": 0.0}}, {"quantity": "adsorption energy", "definition": "The energy of the adsorbed complex less that of the reactants apart. It's negative where the gas binds, before it reacts. Only places near the reacting sites were searched.", "eV": {"r²SCAN+rVV10": -0.68, "HSE06-D3(BJ)": -0.69, "rev-vdW-DF2": -0.56, "RPBE": 0.17, "ωB97M-V": -0.57}, "agreement": "The slab's 4 methods with dispersion agree on the sign, and span 0.13 eV, or 19% of r²SCAN+rVV10's value. RPBE, without dispersion, has the opposite sign to r²SCAN+rVV10.", "zero_point_term_to_add_eV": {"r²SCAN+rVV10": 0.04}}, {"quantity": "reaction energy, with further reactions", "definition": "The energy of the path's end less that of the reactants apart. It's negative where the step releases energy. The product is the minimum in which this path ends, and may not be the lowest. It isn't that of the equation as written, since other bonds have changed too (in the path's end, Ti107–Cl122 parted).", "eV": {"r²SCAN+rVV10": -0.27, "HSE06-D3(BJ)": -0.34, "rev-vdW-DF2": -0.11, "RPBE": 0.76, "ωB97M-V": -0.22}, "agreement": "The slab's 4 methods with dispersion agree on the sign, and span 0.23 eV, or 85% of r²SCAN+rVV10's value. RPBE, without dispersion, has the opposite sign to r²SCAN+rVV10.", "zero_point_term_to_add_eV": {"r²SCAN+rVV10": 0.18}}], "states": {"about": "All of these are r²SCAN+rVV10's, unless a key names another method. An atom's number is its place in the cell, and a bonded neighbour is any atom within about 1.3 times the sum of the covalent radii, which at a saddle can be a mere contact. Energies count from the surface before the step, with any arriving gas far away. An imaginary wavenumber is from DFT's curvature along a direction that the optimiser's model gave, so its size is a lower limit. Stiff vibrations are the harmonic ones above 1300 cm⁻¹, of the atoms around the reacting bonds alone. A slab's gap and edges are those of the whole thin slab at its k-points, surface states and underside included, so they aren't the material's own. Those points omit Γ, so they can overstate even the slab's gap, and serve only to compare states. Where a molecule has no bound empty level, its LUMO is a state of its box. The dipole is the whole cell's, and is positive where its positive end is on top.", "in_order": [{"state": "the surface before the step", "is": "a minimum", "lengths_Å": {"Ti107–O119": 1.96}, "bonded_neighbours_Å": {"Ti107": "O92 1.83, O96 1.84, O119 1.96, O114 2.01, Cl122 2.47, Cl126 2.50", "O119": "Ti101 1.95, Ti107 1.96, Ti98 1.99"}, "bader_charges_e": {"Ti107": 2.29, "O119": -1.21}, "gap_eV": {"r²SCAN+rVV10": 2.16, "HSE06-D3(BJ)": 3.14}, "band_edges_from_the_vacuum_eV": {"r²SCAN+rVV10": {"highest_filled": -8.24, "lowest_empty": -6.08}, "HSE06-D3(BJ)": {"highest_filled": -8.82, "lowest_empty": -5.68}}, "dipole_e_Å": -1.05}, {"state": "the arriving gas", "is": "a molecule of HCl", "lengths_Å": {"Cl130–H131": 1.28}, "stiff_vibrations_per_cm": [2974], "bonded_neighbours_Å": {"Cl130": "H131 1.28", "H131": "Cl130 1.28"}, "bader_charges_e": {"Cl130": -0.29, "H131": 0.29}, "homo_lumo_gap_eV": {"r²SCAN+rVV10": 7.77, "HSE06-D3(BJ)": 8.29}}, {"state": "the adsorbed complex", "is": "a minimum off the path, the lowest that was found with the gas whole, which may lie at another site", "energy_eV": -0.68, "lengths_Å": {"Cl130–H131": 1.38, "Cl130–Ti102": 2.61, "H131–Cl129": 1.81}, "stiff_vibrations_per_cm": [1755], "bonded_neighbours_Å": {"Ti102": "O90 1.87, O111 1.92, O114 1.94, O120 1.95, O117 1.98, Cl130 2.61", "Cl129": "Ti99 2.35", "Cl130": "H131 1.38, Ti102 2.61", "H131": "Cl130 1.38"}, "bader_charges_e": {"Ti102": 2.34, "Cl129": -0.55, "Cl130": -0.43, "H131": 0.41, "sum over the atoms from the gas": -0.03}, "gap_eV": {"r²SCAN+rVV10": 2.17, "HSE06-D3(BJ)": 3.14}, "dipole_e_Å": -1.03, "other_bonds_since_the_reactants": "Ti102–Cl130 formed"}, {"state": "the path's start", "is": "a minimum", "energy_eV": 0.41, "lengths_Å": {"Ti107–Cl130": 3.25, "Cl130–H131": 1.31, "O119–H131": 3.64, "Ti107–O119": 1.93}, "other_bonds_since_the_reactants": "Ti97–Cl122 and Ti103–Cl130 formed, and O85–Ti97, Ti103–Cl122 and Ti107–Cl122 parted"}, {"state": "the saddle", "is": "a saddle", "energy_eV": 0.62, "lengths_Å": {"Ti107–Cl130": 2.85, "Cl130–H131": 1.39, "O119–H131": 1.55, "Ti107–O119": 2.03}, "angles_deg": {"H131–Cl130–Ti107": 56, "O119–Ti107–Cl130": 69}, "imaginary_wavenumber_per_cm": 305, "stiff_vibrations_per_cm": [1717], "bonded_neighbours_Å": {"Ti107": "O96 1.76, O92 1.84, O114 1.91, O119 2.03, Cl126 2.47, Cl130 2.85", "O119": "Ti101 1.98, Ti107 2.03, Ti98 2.10", "Cl130": "H131 1.39, Ti103 2.67, Ti107 2.85", "H131": "Cl130 1.39"}, "bader_charges_e": {"Ti107": 2.26, "O119": -1.25, "Cl130": -0.43, "H131": 0.43, "sum over the atoms from the gas": 0.0}, "gap_eV": {"r²SCAN+rVV10": 1.79, "HSE06-D3(BJ)": 2.72}, "dipole_e_Å": -1.07, "other_bonds_since_the_reactants": "Ti97–Cl122 and Ti103–Cl130 formed, and O85–Ti97, Ti103–Cl122 and Ti107–Cl122 parted"}, {"state": "the path's end", "is": "a minimum", "energy_eV": -0.27, "lengths_Å": {"Ti107–Cl130": 2.5, "Cl130–H131": 2.6, "O119–H131": 0.99, "Ti107–O119": 2.1}, "stiff_vibrations_per_cm": [3302], "bonded_neighbours_Å": {"Ti107": "O92 1.81, O96 1.83, O114 1.87, O119 2.10, Cl130 2.50, Cl126 2.51", "O119": "H131 0.99, Ti101 2.07, Ti107 2.10, Ti98 2.20", "Cl130": "Ti103 2.38, Ti107 2.50", "H131": "O119 0.99"}, "bader_charges_e": {"Ti107": 2.27, "O119": -1.3, "Cl130": -0.59, "H131": 0.62, "sum over the atoms from the gas": 0.03}, "gap_eV": {"r²SCAN+rVV10": 1.8, "HSE06-D3(BJ)": 2.74}, "dipole_e_Å": -1.11, "other_bonds_since_the_reactants": "Ti97–Cl122 and Ti103–Cl130 formed, and O85–Ti97, Ti103–Cl122 and Ti107–Cl122 parted"}]}, "structures": {"about": "Positions in Å of the reacting groups and the atoms that hold them, with the vacuum along +z. The minima and saddles are r²SCAN+rVV10's. The slab is periodic in its plane, so two bonded atoms may be printed a cell apart.", "the path's start": "O92 9.07 2.60 13.58; O96 6.66 0.86 13.53; Ti98 4.78 3.52 14.97; Ti101 7.16 5.25 14.53; Ti103 10.45 3.60 14.71; Ti107 7.79 1.72 14.57; O114 8.99 0.16 14.77; O119 6.78 3.35 14.83; Cl126 6.83 0.88 16.61; Cl130 9.11 3.11 17.19; H131 9.27 4.41 17.26", "the saddle": "O92 9.05 2.62 13.58; O96 6.65 0.91 13.53; Ti98 4.77 3.52 14.98; Ti101 7.15 5.29 14.53; Ti103 10.42 3.62 14.75; Ti107 7.84 1.67 14.59; O114 8.98 0.15 14.77; O119 6.86 3.39 15.01; Cl126 6.75 0.79 16.61; Cl130 8.95 2.96 16.88; H131 7.76 3.34 16.27", "the path's end": "O92 9.03 2.64 13.57; O96 6.69 0.94 13.57; Ti98 4.62 3.54 14.79; Ti101 7.16 5.35 14.53; Ti103 10.38 3.61 14.86; Ti107 7.96 1.67 14.66; O114 9.01 0.12 14.79; O119 6.80 3.38 15.04; Cl126 6.69 0.78 16.64; Cl130 9.10 2.67 16.65; H131 6.67 3.36 16.02"}, "notes_on_the_results": {"doubts": ["Binding on this face swings with the number of layers. On the bare slab, split water is bound about 0.1 eV (8%) more strongly than the mean for six and seven layers, and NH₃ within 2% of it. The slab's lowest empty level lies in its lower half, about 0.2 eV inside the upper half's gap. Its Cl are crowded, as close as about 3 Å, so taking one off also releases strain.", "The path's start lies 1.10 eV above the adsorbed complex. No path up to it was converged, so a higher saddle may lie there.", "By the path's end, Ti107–Cl122 parted too. The search didn't ask for that, and the energies include it.", "By the path's start Cl122 has already moved by over 1 Å, with Ti97–Cl122 formed, and Ti103–Cl122 and Ti107–Cl122 parted. No saddle was located for that, and one may lie higher."]}, "run_times": ["search for the step's paths with the learned potential PET-MAD and D3(BJ) (131 atoms): 10,258 s on 16 vCPUs (AMD EPYC).", "starts for a second search with the learned potential PET-MAD and D3(BJ) (131 atoms): 363 s on 8 vCPUs (Intel Xeon).", "searches for saddles and their ends with a learned potential, and not DFT (131 atoms): 106 s on one shared H100.", "single points on a second search's paths with the learned potential PET-MAD and D3(BJ) (131 atoms): 164 s on 4 vCPUs (AMD EPYC).", "r²SCAN+rVV10 relaxation, with the learned potential PET-MAD choosing the steps, 5 runs (129 to 131 atoms): 87 to 917 s each on 16 vCPUs (AMD EPYC, Intel Xeon, Intel Xeon Platinum 8488C).", "r²SCAN+rVV10 single point, with a search for lower electronic states, 8 runs (129 to 131 atoms): 263 to 817 s each on 16 vCPUs (AMD EPYC, Intel Xeon).", "r²SCAN+rVV10 relaxation of a molecule in the DFT code, with the learned potential PET-MAD choosing the steps (2 atoms): 11 s on 8 vCPUs (AMD EPYC).", "r²SCAN+rVV10 single point of a molecule in the DFT code, with a search for lower electronic states (2 atoms): 15 s on 8 vCPUs (AMD EPYC).", "r²SCAN+rVV10 search for saddles and their ends in the DFT code, with the learned potential PET-MAD choosing the steps (131 atoms): 2,387 s on 16 vCPUs (Intel Xeon).", "search for the lowest product with the learned potential PET-MAD and D3(BJ) (131 atoms): 765 s on 16 vCPUs (AMD EPYC).", "rev-vdW-DF2 single point of a molecule in the DFT code, with a search for lower electronic states (2 atoms): 12 s on 8 vCPUs (AMD EPYC).", "RPBE single point of a molecule in the DFT code, with a search for lower electronic states (2 atoms): 6 s on 8 vCPUs (AMD EPYC).", "HSE06-D3(BJ) single point of a molecule in the DFT code, with a search for lower electronic states (2 atoms): 14 s on 8 vCPUs (AMD EPYC).", "ωB97M-V single point of a molecule in the DFT code, with a search for lower electronic states (2 atoms): 33 s on 8 vCPUs (AMD EPYC).", "rev-vdW-DF2 single point, with a search for lower electronic states (129 atoms): 370 s on 16 vCPUs (Intel Xeon).", "RPBE single point, with a search for lower electronic states (129 atoms): 150 s on 16 vCPUs (Intel Xeon).", "HSE06-D3(BJ) single point, with a search for lower electronic states (129 atoms): 2,347 s on 16 vCPUs (Intel Xeon).", "a run of the DFT code that needed more memory, 2 runs (129 to 131 atoms): 2,196 to 2,497 s each on 16 vCPUs (AMD EPYC, Intel Xeon).", "ωB97M-V single point, with a search for lower electronic states (129 atoms): 111 s on one H100.", "rev-vdW-DF2 single points on 3 structures in the DFT code, with a search for lower electronic states (131 atoms): 995 s on 16 vCPUs (Intel Xeon).", "RPBE single points on 3 structures in the DFT code, with a search for lower electronic states (131 atoms): 1,076 s on 16 vCPUs (Intel Xeon).", "HSE06-D3(BJ) single points on 3 structures in the DFT code, with a search for lower electronic states (131 atoms): 3,849 s on 16 vCPUs (AMD EPYC).", "ωB97M-V single points on 3 structures in the DFT code, with a search for lower electronic states (131 atoms): 311 s on one H100.", "r²SCAN+rVV10 force constants by finite differences in the DFT code, 4 runs (129 to 131 atoms): 1,409 to 3,622 s each on 16 vCPUs (Intel Xeon).", "r²SCAN+rVV10 force constants by finite differences in the DFT code (2 atoms): 27 s on 8 vCPUs (AMD EPYC)."]}